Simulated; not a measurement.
{"formula": "Ni8P2S", "space_group": "C2/m", "property": "band gap", "method": {"name": "HSE06, without phonons or spin–orbit coupling", "program": "dft", "known_error": "In our tests HSE06 closed several narrow gaps, of up to 0.3 eV, and an optical one of 0.75 eV. A zero can also be false where the real crystal has a lower symmetry."}, "notes": ["The calculation keeps the crystal's symmetry, so it could miss a gap that needs orbitals or charges to order, or atoms to pair."], "values": {"band_gap_eV": 0.0}, "structure": {"cell": {"a": 13.696, "b": 3.539, "c": 5.185, "beta": 107.11}, "sites": [["Ni", "4i", 0.0913, 0, 0.4455], ["Ni", "4i", 0.1679, 0, 0.971], ["Ni", "4i", 0.2856, 0, 0.6793], ["Ni", "4i", 0.4666, 0, 0.2285], ["P", "4i", 0.3191, 0, 0.3021], ["S", "2a", 0, 0, 0]], "relaxed_in": "r²SCAN", "starting_structure": "a calculated one from the Alexandria database"}, "ground_state": {"method": "r²SCAN", "program": "dft", "energy_above_hull_meV_per_atom": 86, "band_gap_eV": 0.0, "magnetic_order": "none"}, "run_times": {"this_property": ["HSE06 single point with band energies (11 atoms, 120 k-points, bands at 10 k-points): 17 s on 16 vCPUs (AMD EPYC).", "HSE06 single point (11 atoms, 120 k-points): 15 s on 16 vCPUs (AMD EPYC).", "Together these used 8.5 vCPU-minutes."]}}